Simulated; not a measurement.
{"formula": "Co2(TeO3)F2", "space_group": "Pnma", "property": "orbital make-up of the electronic states", "method": {"name": "r²SCAN+U (U = 2.3 eV on Co), with Löwdin's projections of the states", "program": "our DFT code", "known_error": "In our tests on eleven compounds of Cr to Ni, VASP's U, which acts on other orbitals than our DFT code's, gave the d states 1 to 9 points more of the valence edge, in one made the lowest empty state another band's, and moved the d states' centre up by up to 0.4 eV and the anion's p down by up to 0.6 in the five where those were compared, while another choice of orbitals often changes a share by 10 to 60% of itself."}, "notes": ["Our DFT code projects the states on free atoms' orbitals, made orthogonal by Löwdin's method, and our own script averages over energy, so counts and shares are approximate.", "A shell's centre is the mean energy of the middle 80% of its filled states, over all its element's atoms, and its marks are the means around their 10% and 90% points. Its count includes its share of the bonds, so a formally empty shell has one too.", "What a shell has below the lowest energy that is counted, as in the 2s bands of N, O and F, is left out, so its count can be short.", "Energies are from the valence-band top, and states are counted down to −12 eV, or −17 for Te 5s. A shell may have gaps between its marks, so its centre is a mean and needn't be a level. Weight in a distant band can pull a mark far out, and the centre too.", "The U lowers the filled states of the shell that it acts on and raises the empty ones, so these figures depend on its size.", "The shares of the highest filled and the lowest empty state are means over any states that are degenerate with them. Those within 0.3 eV can differ, since a flatter band nearby can outweigh that state.", "The rest of the states lies in shells that aren't named, such as most elements' outer s, or in no orbital, as between the atoms. Most metals' empty p shells aren't projected on, so their neighbours' counts and shares take in part of that weight.", "These states are calculated without spin–orbit coupling, which would split Te 5p.", "The remaining notes are on the crystal's structure and ground state.", "In our tests on oxides, the gap in r²SCAN with a U missed measured ones by 0.5 eV on average, and was about as often too wide as too narrow.", "r²SCAN+U can choose the wrong magnetic order, or give one to a crystal that really has none."], "caution": "The crystal's structure or ground state is in some doubt; see the notes after the results.", "values": {"filled_shells": {"Co 3d": {"electrons_per_atom": 7.2, "centre_eV": -2.37, "lower_mark_eV": -5.4, "upper_mark_eV": -0.3}, "Te 5s": {"electrons_per_atom": 1.4, "centre_eV": -8.25, "lower_mark_eV": -10.2, "upper_mark_eV": -1.4}, "Te 5p": {"electrons_per_atom": 1.9, "centre_eV": -4.5, "lower_mark_eV": -6.2, "upper_mark_eV": -1.3}, "O 2p": {"electrons_per_atom": 5.1, "centre_eV": -3.2, "lower_mark_eV": -6.3, "upper_mark_eV": -0.9}, "F 2p": {"electrons_per_atom": 5.7, "centre_eV": -4.32, "lower_mark_eV": -5.9, "upper_mark_eV": -2.0}}, "shares_within_0.3_eV_of_the_valence_band_top_percent": {"Co 3d": 68, "O 2p": 23, "F 2p": 5, "Te 5p": 2, "Te 5s": 1, "the rest": 2}, "shares_within_0.3_eV_of_the_conduction_band_bottom_percent": {"Co 3d": 86, "Te 5p": 6, "O 2p": 3, "F 2p": 1, "the rest": 3}, "shares_of_the_highest_filled_state_percent": {"Co 3d": 53, "O 2p": 37, "F 2p": 6, "Te 5p": 2, "Te 5s": 1, "the rest": 2}, "shares_of_the_lowest_empty_state_percent": {"Te 5p": 37, "Co 3d": 28, "O 2p": 12, "the rest": 22}}, "structure": {"cell": {"a": 7.444, "b": 10.227, "c": 5.291}, "sites": [["Co", "8d", 0.0866, 0.0666, 0.2422], ["Te", "4c", 0.3013, 0.25, 0.6817], ["O", "4c", 0.1467, 0.25, 0.3935], ["O", "8d", 0.0407, 0.6166, 0.0842], ["F", "8d", 0.1619, 0.5419, 0.5752]], "relaxed_in": "r²SCAN+U (U = 2.3 eV on Co)", "starting_structure": "a measured one from the Crystallography Open Database"}, "ground_state": {"method": "r²SCAN+U", "program": "our DFT code", "energy_above_hull_meV_per_atom": 0, "magnetic_order": "antiferromagnetic"}, "notes_on_the_results": {"notes": ["The remaining notes are on the crystal's structure and ground state.", "The electrons with a U may settle in several states, and this is the lowest that a search found in this cell."]}, "run_times": {"this_property": ["Our DFT code, r²SCAN+U single point with density of states (32 atoms, 60 k-points, 528-point k-mesh for the density of states, spin-polarised): 15 min on 16 vCPUs (AMD EPYC)."]}}